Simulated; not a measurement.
{"series": "Responses to fields and strains: Wurtzites with 9 Ge on cation sites and 3 cation vacancies, in a cell of 48 formula units, stress-free", "what_changes": "the host", "about": "These values are gathered from the members' own records, and the series may have further members that aren't given here. A pair of members is compared in the methods that have both. The methods disagree on it if two put it in opposite orders, each by more than any stated margin, and it's otherwise too close to tell if one is within that margin. Signs are counted likewise. A percentage is null where the mean size is within the margin. Agreement between methods doesn't show that they're right.", "quantities": [{"quantity": "the wurtzite phase's static permittivity along c", "methods_and_checks": [{"for": ["AlN", "Al0.75Sc0.25N", "Al0.67Sc0.33N"], "about": "DFT, for one domain at 0 K, from structures that the learned potential PET-MAD proposed. Each functional has its own relaxations. Against measurements, the static permittivity of stress-free cells in r²SCAN+rVV10 had errors of −35 to +15% (9 values) in AlN and its alloys."}, {"for": ["GaN"], "about": "DFT, for one domain at 0 K, from structures that the learned potential PET-MAD proposed. Each functional has its own relaxations. Against measurements, the static permittivity of stress-free cells in r²SCAN+rVV10 had errors of +0 to +1% (2 values) in GaN."}], "members": [{"member": "AlN", "r²SCAN+rVV10": 10.08, "r²SCAN": 10.11, "PBEsol": 10.95, "LDA": 10.69, "HSE06": 10.13}, {"member": "GaN", "r²SCAN+rVV10": 10.81, "r²SCAN": 10.89, "PBEsol": 11.53, "LDA": 11.07, "HSE06": 10.54}, {"member": "Al0.75Sc0.25N", "note": "Its own record lists a doubt. The wurtzite phase's ions don't respond linearly to fields of ±1 MV/cm in r²SCAN+rVV10, so its linear values may hold only for much smaller ones.", "r²SCAN+rVV10": 18.62, "r²SCAN": 21.32, "PBEsol": 17.93, "LDA": 17.07}, {"member": "Al0.67Sc0.33N", "r²SCAN+rVV10": 15.62, "r²SCAN": 15.78, "PBEsol": 16.92, "LDA": 16.45, "HSE06": 15.4}], "agreement": {"margin": 0.05, "all methods": {"on_each_member's_sign": {"agree": 4, "disagree": 0}, "on_each_pair's_order": {"agree": 6, "disagree": 0}}, "r²SCAN against r²SCAN+rVV10": {"on_each_member's_sign": {"agree": 4, "disagree": 0}, "on_each_pair's_order": {"agree": 6, "disagree": 0}, "mean_difference": 0.742, "mean_absolute_difference_as_percent_of_the_mean_size": 5.4, "mean_absolute_difference_in_changes_between_members_as_percent_of_their_mean_size": 26.6}, "PBEsol against r²SCAN+rVV10": {"on_each_member's_sign": {"agree": 4, "disagree": 0}, "on_each_pair's_order": {"agree": 6, "disagree": 0}, "mean_difference": 0.55, "mean_absolute_difference_as_percent_of_the_mean_size": 6.5, "mean_absolute_difference_in_changes_between_members_as_percent_of_their_mean_size": 20.1}, "LDA against r²SCAN+rVV10": {"on_each_member's_sign": {"agree": 4, "disagree": 0}, "on_each_pair's_order": {"agree": 6, "disagree": 0}, "mean_difference": 0.0375, "mean_absolute_difference_as_percent_of_the_mean_size": 5.9, "mean_absolute_difference_in_changes_between_members_as_percent_of_their_mean_size": 24.6}, "HSE06 against r²SCAN+rVV10": {"on_each_member's_sign": {"agree": 3, "disagree": 0}, "on_each_pair's_order": {"agree": 3, "disagree": 0}, "mean_difference": -0.147, "mean_absolute_difference_as_percent_of_the_mean_size": 1.5, "mean_absolute_difference_in_changes_between_members_as_percent_of_their_mean_size": 5.8}}}, {"quantity": "the wurtzite phase's e33, in C/m²", "methods_and_checks": [{"for": ["AlN", "Al0.75Sc0.25N", "Al0.67Sc0.33N"], "about": "DFT, for one domain at 0 K, from structures that the learned potential PET-MAD proposed. Each functional has its own relaxations. Against measurements, the constants e of stress-free cells in r²SCAN+rVV10 had errors of −13 to +24% (14 values) in AlN and its alloys."}, {"for": ["GaN"], "about": "DFT, for one domain at 0 K, from structures that the learned potential PET-MAD proposed. Each functional has its own relaxations. This quantity wasn't checked against measurements in GaN."}], "members": [{"member": "AlN", "r²SCAN+rVV10": 1.47, "r²SCAN": 1.41, "PBEsol": 1.55, "LDA": 1.62, "HSE06": 1.49}, {"member": "GaN", "r²SCAN+rVV10": 0.79, "r²SCAN": 0.72, "PBEsol": 0.75, "LDA": 0.82, "HSE06": 0.76}, {"member": "Al0.75Sc0.25N", "note": "Its own record lists a doubt. The wurtzite phase's ions don't respond linearly to fields of ±1 MV/cm in r²SCAN+rVV10, so its linear values may hold only for much smaller ones.", "r²SCAN+rVV10": 2.1, "r²SCAN": 2.12, "PBEsol": 2.3, "LDA": 2.35}, {"member": "Al0.67Sc0.33N", "r²SCAN+rVV10": 2.5, "r²SCAN": 2.48, "PBEsol": 2.65, "LDA": 2.69, "HSE06": 2.56}], "agreement": {"margin": 0.015, "all methods": {"on_each_member's_sign": {"agree": 4, "disagree": 0}, "on_each_pair's_order": {"agree": 6, "disagree": 0}}, "r²SCAN against r²SCAN+rVV10": {"on_each_member's_sign": {"agree": 4, "disagree": 0}, "on_each_pair's_order": {"agree": 6, "disagree": 0}, "mean_difference": -0.0325, "mean_absolute_difference_as_percent_of_the_mean_size": 2.5, "mean_absolute_difference_in_changes_between_members_as_percent_of_their_mean_size": 5.4}, "PBEsol against r²SCAN+rVV10": {"on_each_member's_sign": {"agree": 4, "disagree": 0}, "on_each_pair's_order": {"agree": 6, "disagree": 0}, "mean_difference": 0.0975, "mean_absolute_difference_as_percent_of_the_mean_size": 6.9, "mean_absolute_difference_in_changes_between_members_as_percent_of_their_mean_size": 13.7}, "LDA against r²SCAN+rVV10": {"on_each_member's_sign": {"agree": 4, "disagree": 0}, "on_each_pair's_order": {"agree": 6, "disagree": 0}, "mean_difference": 0.155, "mean_absolute_difference_as_percent_of_the_mean_size": 9.0, "mean_absolute_difference_in_changes_between_members_as_percent_of_their_mean_size": 12.2}, "HSE06 against r²SCAN+rVV10": {"on_each_member's_sign": {"agree": 3, "disagree": 0}, "on_each_pair's_order": {"agree": 3, "disagree": 0}, "mean_difference": 0.0167, "mean_absolute_difference_as_percent_of_the_mean_size": 2.3, "mean_absolute_difference_in_changes_between_members_as_percent_of_their_mean_size": 5.3}}}, {"quantity": "the wurtzite phase's d33 with its plane clamped, in pm/V", "methods_and_checks": [{"for": ["AlN", "Al0.75Sc0.25N", "Al0.67Sc0.33N"], "about": "DFT, for one domain at 0 K, from structures that the learned potential PET-MAD proposed. Each functional has its own relaxations. Against measurements, the constants d of stress-free cells in r²SCAN+rVV10 had errors of −22 to +28% (9 values) in AlN and its alloys."}, {"for": ["GaN"], "about": "DFT, for one domain at 0 K, from structures that the learned potential PET-MAD proposed. Each functional has its own relaxations. This quantity wasn't checked against measurements in GaN."}], "members": [{"member": "AlN", "r²SCAN+rVV10": 4.31, "r²SCAN": 4.15, "PBEsol": 4.99, "LDA": 4.99, "HSE06": 4.42}, {"member": "GaN", "r²SCAN+rVV10": 2.2, "r²SCAN": 2.04, "PBEsol": 2.25, "LDA": 2.29, "HSE06": 2.14}, {"member": "Al0.75Sc0.25N", "note": "Its own record lists a doubt. The wurtzite phase's ions don't respond linearly to fields of ±1 MV/cm in r²SCAN+rVV10, so its linear values may hold only for much smaller ones.", "r²SCAN+rVV10": 9.23, "r²SCAN": 9.43, "PBEsol": 11.3, "LDA": 11.02}, {"member": "Al0.67Sc0.33N", "r²SCAN+rVV10": 12.77, "r²SCAN": 13.06, "PBEsol": 15.17, "LDA": 14.3, "HSE06": 13.72}], "agreement": {"margin": 0.05, "all methods": {"on_each_member's_sign": {"agree": 4, "disagree": 0}, "on_each_pair's_order": {"agree": 6, "disagree": 0}}, "r²SCAN against r²SCAN+rVV10": {"on_each_member's_sign": {"agree": 4, "disagree": 0}, "on_each_pair's_order": {"agree": 6, "disagree": 0}, "mean_difference": 0.0425, "mean_absolute_difference_as_percent_of_the_mean_size": 2.8, "mean_absolute_difference_in_changes_between_members_as_percent_of_their_mean_size": 4.7}, "PBEsol against r²SCAN+rVV10": {"on_each_member's_sign": {"agree": 4, "disagree": 0}, "on_each_pair's_order": {"agree": 6, "disagree": 0}, "mean_difference": 1.3, "mean_absolute_difference_as_percent_of_the_mean_size": 18.2, "mean_absolute_difference_in_changes_between_members_as_percent_of_their_mean_size": 23.0}, "LDA against r²SCAN+rVV10": {"on_each_member's_sign": {"agree": 4, "disagree": 0}, "on_each_pair's_order": {"agree": 6, "disagree": 0}, "mean_difference": 1.02, "mean_absolute_difference_as_percent_of_the_mean_size": 14.3, "mean_absolute_difference_in_changes_between_members_as_percent_of_their_mean_size": 16.2}, "HSE06 against r²SCAN+rVV10": {"on_each_member's_sign": {"agree": 3, "disagree": 0}, "on_each_pair's_order": {"agree": 3, "disagree": 0}, "mean_difference": 0.333, "mean_absolute_difference_as_percent_of_the_mean_size": 5.8, "mean_absolute_difference_in_changes_between_members_as_percent_of_their_mean_size": 9.6}}}, {"quantity": "the wurtzite phase's thickness coupling kt², in %", "methods_and_checks": [{"for": ["AlN", "Al0.75Sc0.25N", "Al0.67Sc0.33N"], "about": "DFT, for one domain at 0 K, from structures that the learned potential PET-MAD proposed. Each functional has its own relaxations. Against measurements, the coupling of stress-free cells in r²SCAN+rVV10 had errors of −4 to +94% (7 values) in AlN and its alloys."}, {"for": ["GaN"], "about": "DFT, for one domain at 0 K, from structures that the learned potential PET-MAD proposed. Each functional has its own relaxations. This quantity wasn't checked against measurements in GaN."}], "members": [{"member": "AlN", "r²SCAN+rVV10": 6.6, "r²SCAN": 6.1, "PBEsol": 7.4, "LDA": 7.8, "HSE06": 6.8}, {"member": "GaN", "r²SCAN+rVV10": 1.8, "r²SCAN": 1.5, "PBEsol": 1.6, "LDA": 1.9, "HSE06": 1.7}, {"member": "Al0.75Sc0.25N", "note": "Its own record lists a doubt. The wurtzite phase's ions don't respond linearly to fields of ±1 MV/cm in r²SCAN+rVV10, so its linear values may hold only for much smaller ones.", "r²SCAN+rVV10": 10.5, "r²SCAN": 9.6, "PBEsol": 14.1, "LDA": 14.6}, {"member": "Al0.67Sc0.33N", "r²SCAN+rVV10": 18.8, "r²SCAN": 18.8, "PBEsol": 21.2, "LDA": 20.9, "HSE06": 20.5}], "agreement": {"margin": 0.15, "all methods": {"on_each_member's_sign": {"agree": 4, "disagree": 0}, "on_each_pair's_order": {"agree": 6, "disagree": 0}}, "r²SCAN against r²SCAN+rVV10": {"on_each_member's_sign": {"agree": 4, "disagree": 0}, "on_each_pair's_order": {"agree": 6, "disagree": 0}, "mean_difference": -0.425, "mean_absolute_difference_as_percent_of_the_mean_size": 4.5, "mean_absolute_difference_in_changes_between_members_as_percent_of_their_mean_size": 5.3}, "PBEsol against r²SCAN+rVV10": {"on_each_member's_sign": {"agree": 4, "disagree": 0}, "on_each_pair's_order": {"agree": 6, "disagree": 0}, "mean_difference": 1.65, "mean_absolute_difference_as_percent_of_the_mean_size": 18.6, "mean_absolute_difference_in_changes_between_members_as_percent_of_their_mean_size": 23.7}, "LDA against r²SCAN+rVV10": {"on_each_member's_sign": {"agree": 4, "disagree": 0}, "on_each_pair's_order": {"agree": 6, "disagree": 0}, "mean_difference": 1.87, "mean_absolute_difference_as_percent_of_the_mean_size": 19.9, "mean_absolute_difference_in_changes_between_members_as_percent_of_their_mean_size": 23.5}, "HSE06 against r²SCAN+rVV10": {"on_each_member's_sign": {"agree": 3, "disagree": 0}, "on_each_pair's_order": {"agree": 3, "disagree": 0}, "mean_difference": 0.6, "mean_absolute_difference_as_percent_of_the_mean_size": 7.4, "mean_absolute_difference_in_changes_between_members_as_percent_of_their_mean_size": 10.6}}}, {"quantity": "the wurtzite phase's C33, in GPa", "methods_and_checks": [{"for": ["AlN", "Al0.75Sc0.25N", "Al0.67Sc0.33N"], "about": "DFT, for one domain at 0 K, from structures that the learned potential PET-MAD proposed. Each functional has its own relaxations. Against measurements, the stiffness of stress-free cells in r²SCAN+rVV10 had errors of −16 to +14% (19 values) in AlN and its alloys."}, {"for": ["GaN"], "about": "DFT, for one domain at 0 K, from structures that the learned potential PET-MAD proposed. Each functional has its own relaxations. Against measurements, the stiffness of stress-free cells in r²SCAN+rVV10 had errors of −2 to +5% (5 values) in GaN."}], "members": [{"member": "AlN", "r²SCAN+rVV10": 340.0, "r²SCAN": 340.0, "PBEsol": 310.0, "LDA": 324.0, "HSE06": 337.0}, {"member": "GaN", "r²SCAN+rVV10": 357.0, "r²SCAN": 353.0, "PBEsol": 335.0, "LDA": 357.0, "HSE06": 355.0}, {"member": "Al0.75Sc0.25N", "note": "Its own record lists a doubt. The wurtzite phase's ions don't respond linearly to fields of ±1 MV/cm in r²SCAN+rVV10, so its linear values may hold only for much smaller ones.", "r²SCAN+rVV10": 228.0, "r²SCAN": 225.0, "PBEsol": 203.0, "LDA": 213.0}, {"member": "Al0.67Sc0.33N", "r²SCAN+rVV10": 196.0, "r²SCAN": 190.0, "PBEsol": 175.0, "LDA": 188.0, "HSE06": 187.0}], "agreement": {"margin": 1.5, "all methods": {"on_each_member's_sign": {"agree": 4, "disagree": 0}, "on_each_pair's_order": {"agree": 6, "disagree": 0}}, "r²SCAN against r²SCAN+rVV10": {"on_each_member's_sign": {"agree": 4, "disagree": 0}, "on_each_pair's_order": {"agree": 6, "disagree": 0}, "mean_difference": -3.25, "mean_absolute_difference_as_percent_of_the_mean_size": 1.2, "mean_absolute_difference_in_changes_between_members_as_percent_of_their_mean_size": 3.2}, "PBEsol against r²SCAN+rVV10": {"on_each_member's_sign": {"agree": 4, "disagree": 0}, "on_each_pair's_order": {"agree": 6, "disagree": 0}, "mean_difference": -24.5, "mean_absolute_difference_as_percent_of_the_mean_size": 8.7, "mean_absolute_difference_in_changes_between_members_as_percent_of_their_mean_size": 5.0}, "LDA against r²SCAN+rVV10": {"on_each_member's_sign": {"agree": 4, "disagree": 0}, "on_each_pair's_order": {"agree": 6, "disagree": 0}, "mean_difference": -9.75, "mean_absolute_difference_as_percent_of_the_mean_size": 3.5, "mean_absolute_difference_in_changes_between_members_as_percent_of_their_mean_size": 9.2}, "HSE06 against r²SCAN+rVV10": {"on_each_member's_sign": {"agree": 3, "disagree": 0}, "on_each_pair's_order": {"agree": 3, "disagree": 0}, "mean_difference": -4.67, "mean_absolute_difference_as_percent_of_the_mean_size": 1.6, "mean_absolute_difference_in_changes_between_members_as_percent_of_their_mean_size": 4.3}}}]}